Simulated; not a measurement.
{"formula": "Mg2Ag8Al", "space_group": "Immm", "property": "orbital make-up of the electronic states", "method": {"name": "r²SCAN, with Löwdin's projections of the states", "program": "our DFT code", "known_error": "In our tests on 61 crystals, our DFT code and VASP agreed within 0.05 eV on a centre and 1 point on a share nine times in ten, but another choice of orbitals often changes a share by 10 to 60% of itself, and typically moves a centre by 0.1 eV, or by 0.3 for an early metal's d and 0.7 for a metal's p."}, "notes": ["Our DFT code projects the states on free atoms' orbitals, made orthogonal by Löwdin's method, and our own script averages over energy, so counts and shares are approximate.", "A shell's centre is the mean energy of the middle 80% of its filled states, over all its element's atoms, and its marks are the means around their 10% and 90% points. Its count includes its share of the bonds, so a formally empty shell has one too.", "Energies are from the Fermi level, and states are counted down to −12 eV, or −17 for Al 3p. A shell may have gaps between its marks, so its centre is a mean and needn't be a level. Weight in a distant band can pull a mark far out, and the centre too.", "Densities of states are of both spins, and are converged to about 5%, except beside narrow peaks and in dips. Those at the Fermi level are averaged over about 0.1 eV, so beside a steep edge they take in its tail."], "caution": "Some of these results are doubtful; see the notes after them.", "values": {"filled_shells": {"Ag 4d": {"electrons_per_atom": 9.9, "centre_eV": -5.15, "lower_mark_eV": -6.3, "upper_mark_eV": -4.0}, "Al 3p": {"electrons_per_atom": 2.9, "centre_eV": -3.13, "lower_mark_eV": -6.5, "upper_mark_eV": -0.5}}, "states_at_the_fermi_level_per_eV_per_atom": 0.28, "mean_states_per_eV_per_atom_in_ranges_from_the_fermi_level": {"−1.5 to 0 eV": 0.28, "−0.3 to 0 eV": 0.26, "0 to 0.3 eV": 0.28, "0 to 1.5 eV": 0.27}, "shares_at_the_fermi_level_percent": {"Al 3p": 17, "Ag 4d": 9, "the rest": 74}, "states_at_the_fermi_level_per_eV_per_atom_of_its_element": {"Ag 4d": 0.035, "Al 3p": 0.54}}, "structure": {"cell": {"a": 4.558, "b": 6.469, "c": 13.21}, "sites": [["Mg", "4i", 0, 0, 0.196], ["Ag", "4g", 0, 0.2272, 0], ["Ag", "4j", 0.5, 0, 0.3288], ["Ag", "8l", 0, 0.2827, 0.3636], ["Al", "2c", 0.5, 0.5, 0]], "relaxed_in": "r²SCAN", "starting_structure": "a calculated one from the Alexandria database"}, "ground_state": {"method": "r²SCAN", "program": "our DFT code", "energy_above_hull_meV_per_atom": 62, "magnetic_order": "none"}, "notes_on_the_results": {"notes": ["Within 1.5 eV of the Fermi level the density of states, per eV and atom and averaged over about 0.1 eV, is highest (0.33) at −0.80 eV. Within 1.5 eV of the Fermi level it is lowest (0.18) at the upper end of that range.", "The rest of the states lies in shells that aren't named, such as most elements' outer s, or in no orbital, as between the atoms. At the Fermi level it is so large that the named shells are a poor description. Most metals' empty p shells aren't projected on, so their neighbours' counts and shares take in part of that weight."]}, "run_times": {"this_property": ["Our DFT code, r²SCAN single point with density of states (11 atoms, 8×8×8 k-mesh, 15×15×15 k-mesh for the density of states): 81 s on 16 vCPUs (Intel Xeon)."]}}